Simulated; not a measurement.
{"formula": "RhPd8Pt2", "space_group": "C2/m", "property": "magnetocrystalline anisotropy and orbital moments", "method": {"name": "r²SCAN with spin–orbit coupling, in the projected form, by second variation, summed by tetrahedra, without the spins' canting", "program": "dft", "known_error": "On 20 ferromagnetic metals in our tests, given their measured structures and orders, it had the measured easy direction for 16 and the anisotropy constant within a factor of two for 10, but another order can reverse its sign. r²SCAN has no unique form for spins that can tilt. On 60 random magnets with small cells, in the DFT code but with smearing, older PAW data and coarser k-meshes, the spin–orbit part in its multicollinear form, which we trust less, differed from the projected form's by a median of 21%, and had the other sign for 6."}, "notes": ["The anisotropy field is 2K/M, the magnetic hardness is √(K/μ₀M²), and the bound on the energy product is for a coercivity as large as that field.", "With so heavy an element, second variation can be a third off a self-consistent result.", "The anisotropy is for 0 K, and includes the dipolar energy. We haven't tested the orbital moments against measurements.", "An element's sites are numbered as they come in the structure.", "The remaining notes are on the crystal's structure and ground state.", "The magnetic orders were compared without spin–orbit coupling, which is strong on Rh, and can change which is lowest.", "r²SCAN can give a metal moments that are too large, or that the real one lacks, and can choose the wrong order."], "structure": {"cell": {"a": 14.114, "b": 3.904, "c": 6.183, "beta": 105.11}, "sites": [["Rh", "2a", 0, 0, 0], ["Pd", "4i", 0.0899, 0, 0.4507], ["Pd", "4i", 0.1812, 0, 0.9085], ["Pd", "4i", 0.365, 0, 0.8208], ["Pd", "4i", 0.4547, 0, 0.27], ["Pt", "4i", 0.2735, 0, 0.3662]], "relaxed_in": "r²SCAN", "starting_structure": "a calculated one from the Alexandria database"}, "values": {"anisotropy_constant_MJ_per_m3": 2.17, "anisotropy_energy_meV_per_magnetic_atom": 2.2, "easy_axis": "[1 0 0.10]", "hard_axis": "b", "direction_is_clear_of_the_k_point_error": true, "anisotropy_field_T": 14, "magnetic_hardness_parameter": 4.09, "bound_on_the_energy_product_kJ_per_m3": 32, "spin_magnetisation_T": 0.4, "orbital_moments_μB": {"spins along [1 0 0.10]": {"Rh": 0.116, "Pd1": 0.039, "Pd2": 0.018, "Pd3": 0.028, "Pd4": 0.052, "Pt": 0.157}, "spins along [0.10 0 1]": {"Rh": 0.129, "Pd1": 0.019, "Pd2": 0.037, "Pd3": 0.03, "Pd4": 0.05, "Pt": 0.165}}}, "ground_state": {"method": "r²SCAN", "program": "dft", "energy_above_hull_meV_per_atom": 26, "magnetic_order": "ferromagnetic"}, "notes_on_the_results": {"notes": ["Spin–orbit coupling is added to the collinear state by second variation. In r²SCAN the spin moments within atomic spheres are Rh 1.43, Pd1 0.43, Pd2 0.41, Pd3 0.43, Pd4 0.49, Pt 0.49 μB. The magnetic atoms are taken to be those of Rh.", "The easiest direction is [1 0 0.10]. Spins along [0.10 0 1] cost 2.23 meV per magnetic atom more, and along b, the hardest, 2.62. The barrier between the first two is K = 2.17 MJ/m³, to within about 0.32 from the k-points and how they are summed.", "In meV per magnetic atom, the energy along [0.10 0 1] less that along [1 0 0.10] is made of +1.58 from spin–orbit coupling in second variation with smearing, +0.65 from removing the smearing and +0.00 from the dipolar fields between the atoms (without a sample's shape). Half the change in each element's spin–orbit energy is Rh −0.51, Pd +0.19, Pt +2.00. That splits what two elements cause together equally between them, and would add up to the first part if second order were exact.", "Orbital moments are means over a site's atoms, projected on orthogonalised (Löwdin) atomic orbitals, in second variation, and positive where parallel to the atom's spin.", "The dipolar part is summed over the spin density of the run without spin–orbit coupling. It leaves out each atom's field on itself, taking an atom to be all the points that lie nearest to it.", "In its projected form, r²SCAN sees the spin density only along the direction that is being tested, so a tilt of the spins away from that direction has no exchange field. Symmetry lets the spins cant when they lie along some of these directions. The projected form leaves out the energy of that canting, which can exceed the whole anisotropy, and reverse its sign.", "The finest k-mesh has 6,075 points. The directions' energies are summed on it by tetrahedra, which have no smearing but converge more slowly with the k-mesh. The density, the spin and orbital moments and the elements' shares have a Gaussian smearing of 0.1 eV. The PAW data and the cutoff, of 627 eV, are the defaults of the DFT code."]}, "run_times": {"this_property": ["r²SCAN single point (11 atoms, 225 k-points, spin-polarised): 49 s on 8 vCPUs (Intel Xeon).", "NumPy and SciPy, dipolar sum over the spin density: 6 s on 8 vCPUs (Intel Xeon).", "r²SCAN single point with force-theorem magnetic anisotropy, continued from the converged state, 2 runs (11 atoms, 225 k-points, spin-polarised): 7.3 min (1,800-point k-mesh for the non-self-consistent bands) and 18 min (6,075-point k-mesh for the non-self-consistent bands) on 8 vCPUs (Intel Xeon).", "Together these used 3.5 vCPU-hours."]}}